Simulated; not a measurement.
{"formula": "MgZn2O3", "space_group": "Imm2", "property": "lattice thermal conductivity", "of": {"temperature_K": 300}, "method": {"name": "the phonons' Boltzmann equation with three-phonon, four-phonon and isotope scattering, and wave-like tunnelling between branches, on forces from r²SCAN", "program": "The DFT code, phono3py 4.13 and FourPhonon 1.3, with our own scripts for the force constants", "known_error": "In our test of r²SCAN near 300 K on 44 crystals that are bonded in three dimensions, it lay typically 13% above single crystals' measured values and 50% above polycrystals', and one in ten was off by a factor of 2."}, "notes": ["Mg and Zn are ordered here on sites with like surroundings, over which a real sample may mix them at random. The conductivity is the ordered model's. Scattering by disorder is left out, so the disordered alloy's may be several times lower, above all where it mixes unlike masses.", "The conductivity is a mean over directions, for the perfect lattice as it is at 0 K, whether or not that survives to this temperature.", "The force constants were fitted to the forces in 244 randomly displaced supercells, with Born charges found by perturbation theory with r²SCAN.", "The strongest bonds set the cubic forces' share, which says little of a loosely held atom.", "The carriers' medians are weighted by the heat that each mode carries, and that of the free path needn't be the product of the other two. These medians follow whichever modes still carry the heat, so more scattering can raise them.", "Branches are counted from the lowest at each wavevector.", "The phonons' mesh has 2,210 wavevectors, and a listed mode's share of the heat is that of all its equivalent wavevectors together. The modes nearest Γ also stand for the longer waves that the mesh misses, so their shares, and those of the lowest frequencies, depend on the mesh.", "The grains' walls are taken to scatter every phonon. The values by axis within one grain have the bulk crystal's tunnelling.", "An element's sites are numbered in the order in which the structure lists them.", "Wavevectors q are in the reciprocal axes of the conventional cell. After ≡ comes the shortest equivalent one.", "The remaining notes are on the crystal's structure and ground state.", "The gap of an oxide of Zn, Cd, In or tetravalent Sn in r²SCAN is often half the real one."], "values": {"conductivity_W_per_m_K": 34, "conductivity_by_axis_W_per_m_K": {"a": 40, "b": 29, "c": 32}, "isotopically_pure_conductivity_W_per_m_K": 36, "conductivity_in_100_nm_grains_W_per_m_K": 16, "conductivity_by_axis_within_one_100_nm_grain_W_per_m_K": {"a": 21, "b": 13, "c": 14}, "frequency_below_which_heat_is_carried_in_100_nm_grains_cm-1": {"50%": 98, "90%": 224}, "percent_of_heat_by_the_lowest_three_branches_in_100_nm_grains": 69, "lattice_thermal_diffusivity_mm2_per_s": 12, "isochoric_heat_capacity_MJ_per_m3_K": 2.72, "heat_carriers": {"median_free_path_nm": 120, "median_speed_km_per_s": 3.5, "median_lifetime_ps": 31, "percent_of_heat_capacity_that_carries_half_the_heat": 1.4}, "frequency_below_which_heat_is_carried_cm-1": {"50%": 75, "90%": 172}, "percent_of_heat_by_frequency_cm-1": {"0 to 25": 7, "25 to 50": 20, "50 to 75": 23, "75 to 100": 22, "100 to 125": 12, "125 to 150": 4, "150 to 175": 2, "175 to 200": 2, "200 to 225": 2, "225 to 250": 2, "over 250": 3}, "percent_of_heat_by_branch": {"1": 27, "2": 34, "3": 23, "4": 4, "5": 3, "6": 2, "7 to 18": 8}, "modes_that_carry_the_most_heat": [{"branch": 2, "at": "q = (0, 0, 1/13)", "equivalent_wavevectors": 2, "frequency_cm-1": 22, "speed_km_per_s": 3.8, "lifetime_ps": 660, "percent_of_heat": 2.5}, {"branch": 3, "at": "q = (1/17, 0, 0)", "equivalent_wavevectors": 2, "frequency_cm-1": 43, "speed_km_per_s": 6.3, "lifetime_ps": 200, "percent_of_heat": 2.3}, {"branch": 3, "at": "q = (0, 1/5, 0)", "equivalent_wavevectors": 2, "frequency_cm-1": 45, "speed_km_per_s": 6.5, "lifetime_ps": 160, "percent_of_heat": 2.3}, {"branch": 3, "at": "q = (0, 0, 1/13)", "equivalent_wavevectors": 2, "frequency_cm-1": 33, "speed_km_per_s": 5.9, "lifetime_ps": 220, "percent_of_heat": 2.0}, {"branch": 2, "at": "q = (1/17, 1/5, 0)", "equivalent_wavevectors": 4, "frequency_cm-1": 36, "speed_km_per_s": 3.5, "lifetime_ps": 280, "percent_of_heat": 1.8}, {"branch": 3, "at": "q = (1/17, 1/5, 1/13)", "equivalent_wavevectors": 8, "frequency_cm-1": 68, "speed_km_per_s": 6.1, "lifetime_ps": 52, "percent_of_heat": 1.8}, {"branch": 3, "at": "q = (1/17, 0, 1/13)", "equivalent_wavevectors": 4, "frequency_cm-1": 61, "speed_km_per_s": 7.0, "lifetime_ps": 65, "percent_of_heat": 1.6}, {"branch": 3, "at": "q = (0, 1/5, 1/13)", "equivalent_wavevectors": 4, "frequency_cm-1": 64, "speed_km_per_s": 7.0, "lifetime_ps": 58, "percent_of_heat": 1.5}], "heat_capacity_weighted_anharmonic_linewidth_percent_of_frequency": 0.97, "cubic_forces_at_classical_thermal_displacements_percent_of_harmonic": 21, "four_phonon_percent_of_heat_carrying_phonons_scattering": 7, "tunnelling_percent_of_conductivity": 0}, "structure": {"cell": {"a": 3.231, "b": 9.662, "c": 4.536}, "sites": [["Mg", "2a", 0, 0, 0], ["Zn", "4d", 0, 0.3333, 0.9961], ["O", "2b", 0, 0.5, 0.7443], ["O", "4d", 0, 0.1656, 0.7481]], "relaxed_in": "r²SCAN", "starting_structure": "a calculated one from the Alexandria database"}, "ground_state": {"method": "r²SCAN", "program": "dft", "energy_above_hull_meV_per_atom": 47, "magnetic_order": "none"}, "notes_on_the_results": {"notes": ["The conductivity would be 8% higher without four-phonon scattering, and 2% lower in the relaxation-time approximation.", "Our own correction for the longest sound waves, which phono3py's mesh samples poorly, gives 10% of the conductivity.", "By the fitted force constants, the lowest optical mode at Γ is 118 cm⁻¹, moving the atoms mostly along a, with 90% of its kinetic energy on Zn and 10% on O (10% on O2); and the lowest mode of the waves that double the cell, at the zone-boundary point q = (0, 0, 1) ≡ (0, 1, 0), is 68 cm⁻¹, moving the atoms mostly along a, with 84% of its kinetic energy on Zn and 16% on O (16% on O2).", "A separate calculation of its harmonic spectrum, by frozen waves, found no imaginary mode at its own wavevectors."]}, "run_times": {"this_property": ["Drawing of randomly displaced supercells: 1 s on 4 vCPUs (Intel Xeon).", "r²SCAN single point, 246 runs: from 6 s (18 atoms, 3×3×3 k-mesh) to 23 s (30 atoms, 24 k-points) on 4 vCPUs (AMD EPYC), summing to 51 min.", "r²SCAN single point, 2 runs (30 atoms, 36 k-points): 8 to 12 s each on 16 vCPUs (AMD EPYC).", "r²SCAN DFPT permittivity and Born charges with their ground state (6 atoms, 192 k-points, further k-points of its own for the field's response): 43 s on 4 vCPUs (AMD EPYC).", "phono3py and FourPhonon, phonon Boltzmann transport with three-phonon scattering and randomly sampled four-phonon processes, after a fit of force constants to given forces (6 atoms, 2,210 three-phonon q-points): 6.5 min on 16 vCPUs (Intel Xeon).", "Together these used 5.2 vCPU-hours."]}}